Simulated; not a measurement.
{"formula": "Mg4PdAl", "space_group": "I422", "property": "optical response and colour of a metal", "method": {"name": "r²SCAN", "program": "dft", "known_error": "In our tests on 21 metals, its reflectance near 633 nm missed the measured one by 4 percentage points in the median, but by 19 to 28 in copper, TiN and AuAl₂, and in an earlier test by 38 in VN."}, "notes": ["The spectrum is that of independent particles, without local fields or spin–orbit coupling. The free electrons' damping isn't calculated, but taken as 0.1 eV. The transitions between bands are smeared by 0.1 eV, and their lifetimes, which would smooth peaks and dips, are left out.", "A reflectance is a flat surface's at normal incidence, and the colour is that of its mirror reflection in daylight. They and ε are means over polarisations. The film is free-standing and has that mean ε, and the sunlight is AM1.5G. The sphere is far smaller than the wavelength, and a value for a range is a mean over photon energy.", "The lowest plasmon is taken as the first energy at which ε₁ rises through zero with an ε₂ under 2, or under 5 if that zero is sharp. The strongest peak of energy loss can lie far higher. Over 8 eV ε₁ often grazes zero, so the plasmon can be many eV wide, and another zero could have counted. Its energy hasn't been tested against measurement."], "structure": {"cell": {"a": 6.726, "c": 5.185}, "sites": [["Mg", "8j", 0.3383, 0.8383, 0.25], ["Pd", "2a", 0, 0, 0], ["Al", "2b", 0, 0, 0.5]], "relaxed_in": "r²SCAN", "starting_structure": "a calculated one from the Alexandria database"}, "values": {"unscreened_plasma_energy_of_free_electrons_eV": 5.85, "least_unscreened_plasma_energy_over_polarisations_eV": 5.61, "polarisation_of_plasmon_and_onset": "none, as they are those of the mean ε", "lowest_plasmon_eV": 11.9, "interband_onset_eV": null, "reflectance_percent": {"450 nm": 72, "550 nm": 75, "633 nm": 77, "650 nm": 78}, "permittivity_at_633_nm": {"ε1": -19, "ε2": 16}, "interband_ε2": {"0.5 eV": 130, "0.75 eV": 74, "1 eV": 45, "1.25 eV": 41, "1.5 eV": 24, "2 eV": 15, "3 eV": 7.1, "5 eV": 2.5}, "plasmonic_quality_−ε1/ε2_at_633_nm": 1.2, "colour_CIELAB": {"L*": 89, "a*": 1, "b*": 3, "C*": 3}, "sunlight_absorbed_by_an_opaque_piece_percent": 22, "daylight_through_a_10_nm_film_percent": 26, "width_of_hyperbolic_range_eV": 0.0, "absorption_of_a_small_sphere_in_water_um2_per_um3": {"400 to 700 nm": 15, "700 to 1350 nm": 2.4}, "mean_interband_ε2_from_800_to_2500_nm": 58}, "ground_state": {"method": "r²SCAN", "program": "dft", "energy_above_hull_meV_per_atom": 37, "magnetic_order": "none"}, "notes_on_the_results": {"notes": ["The free electrons' plasma energy is 5.85 eV (6.0 across c and 5.6 along c). With the transitions between bands, the lowest plasmon lies at 11.90 eV, where the mean ε₁ rises through zero and ε₂, with the free electrons' part, is 0.61.", "Up to 8 eV, the mean ε₂ of the transitions between bands has a local peak of 132 at 0.5 eV. It is already over 1 at 0.3 eV, the lowest energy that is looked at, so no onset is given. A clear window, in which it stays under 1 just above the plasmon, is looked for only where the plasmon lies under 5 eV.", "At 633 nm, depending on the polarisation, it reflects 79% across c and 75% along c, a contrast of 4 points.", "The absorption of a small sphere of it in water has no strong, clear peak between 0.5 and 5 eV, but rises to 202 μm² per μm³ by 5 eV. The sphere's plasmon needs ε₁ near −3.5 and a small ε₂."]}, "run_times": {"this_property": ["r²SCAN single point with independent-particle optics (6 atoms, 500 k-points, 250-point k-mesh for the optics, 72 bands, k·p interpolation between the k-points): 48 s on 4 vCPUs (AMD EPYC)."]}}